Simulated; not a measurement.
{"step": "Ru(acac)2(CO)2* + H* → Ru(acac)(CO)2* + Hacac*", "abbreviations": {"Hacac": "acetylacetone (enol), C5H8O2", "acac": "acetylacetonate, C5H7O2"}, "face": "RuAl(110)", "about": "Part of a network of reactions for the thermal atomic layer deposition of RuAl on itself. The slab was cut from the crystal at rev-vdW-DF2's lattice (a = 2.993 Å), and is 6.3 Å thick, with its lowest 50% of atoms held and Al and Ru outermost. In rev-vdW-DF2 its surface energy is 42% above that of the lowest face that was tried, (100), at chemical potentials midway between those of the film's equilibria with its two neighbouring solids. In rev-vdW-DF2's tests of this slab with Cl, CO and an adatom, a finer k-mesh than the energies' moved an energy of adsorption by up to 0.007 eV (0.4%), a wider cell (where the site was the same) by 0.01 eV (0.6%), and more held layers by 0.05 eV (2.7%), where the percentages are of those energies' mean size. The clean slab has no moment in rev-vdW-DF2, but r²SCAN+rVV10 has a magnetic state that is 1 meV an atom lower, which isn't used.", "method": "Plane-wave PAW DFT in our DFT code. rev-vdW-DF2 made the structures and vibrations, from starts that learned potentials proposed, and r²SCAN+rVV10, optB88-vdW and RPBE are single points on those structures. optB88-vdW is close kin to rev-vdW-DF2, so their agreement shows little, and RPBE has no dispersion, so it binds large fragments too weakly. A star marks what is adsorbed. Each fragment is alone in its cell on a clean face, where a film that grows is crowded and rough. Energies are electronic, with no zero-point energy unless they say so. The slab is Al56Ru56, with its lowest 56 atoms held, in a cell of 1.77 nm² by 27.5 Å, with a dipole correction. Its k-mesh is 2×2 shifted for structures and 3×3 shifted for energies, which are extrapolated from a Gaussian smearing of 0.2 eV. Each energy had a search for lower electronic states. rev-vdW-DF2's also tested for a magnet, and the other methods have spin only where it found one. Wavenumbers are with the slab held still, so by the reduced mass the stretch of a bond to one of its atoms is too low, by up to about half where that atom is much the lighter. Reactants and products are each at their lowest found, and apart, from runs that aren't among those timed here. For a metal complex that any cycle doses, a whole silane, H2, O2, O3 and N2O, that is only among the forms in which it lands from the gas. Atoms count as bonded within 1.22 times the sum of their covalent radii plus 0.1 Å, and hollows of different stacking aren't told apart.", "search": "The learned potential PET-MAD began 64 scans, and refined the lowest. Another learned potential climbed from 32 copies of the lowest tops. DFT tried 1 of the lowest paths, and a lower one may exist. Moves between sites and conformers are taken to be faster than the step. One calculator jumped between all these structures, which is the likely cause of any warning on its trajectory's energy.", "known_errors": ["Against 15 barriers of small molecules on Ru, Rh, Ir and NiAl, derived from measurements (three are those of functionals that match molecular beams, one of them RPBE), the mean absolute error was 0.41 eV (46% of the mean size) in rev-vdW-DF2, 0.50 (55%) in r²SCAN+rVV10, 0.35 (39%) in optB88-vdW and 0.16 (18%) in RPBE. On average rev-vdW-DF2 put the 7 from the gas 0.56 eV (77%) too low, the 5 splittings on the surface 0.29 eV (31%) too low and the 3 recombinations 0.28 eV (22%) too high. In rev-vdW-DF2, 29 differences between them of over 0.2 eV (0.87 on average) were 58% off, and 86% had the right sign. So rev-vdW-DF2 missed our pass mark (0.2 eV and 25%, with differences under 50% off and 85% right in sign). RPBE met it. Trends between faces are barely tested. No measured case had a halogen, a precursor or a large ligand, or was on Mo or a silicide.", "In all 26 whole reactions that were checked against tabulated enthalpies (of metal halides, carbonyls and RuO₄), all four methods put the way from the gaseous precursor to the film too far uphill, by a mean 1.6 to 1.9 eV a molecule (47% to 57% of the mean size). Their spread doesn't show this error, and how it's shared among the steps is unknown.", "A random 162 steps were searched again on PET-MAD alone, about three times as hard and from another seed. In rev-vdW-DF2 its top was over 0.1 eV lower (about 14% of a typical barrier) in 24, and that much higher in 11. Only 10 of the lower ones were converged saddles that lead to the products, and those were at most 0.5 eV lower.", "As a test of the program alone, VASP made r²SCAN+rVV10 single points on the same structures for 1099 steps of smaller fragments without spin. Its barriers differed from our DFT code's by a mean 0.004 eV (0.6% of their mean size), and by at most 0.03."], "outcome": "The top is a saddle that was converged on DFT's forces, with a negative curvature along its mode. DFT relaxations from its two sides gave the structures before and after it. Those could stop at 0.05 eV/Å, so either may be a shelf and no true minimum. It's the highest point of a path of several stages, not all of which DFT followed.", "reaction_energy_eV": {"rev-vdW-DF2": -0.82, "r²SCAN+rVV10": -0.47, "optB88-vdW": -0.73, "RPBE": -0.65, "range": "0.35 eV, 52% of their mean size (0.35 eV without RPBE)", "signs": "agree"}, "in_rev-vdW-DF2": {"apart": {"Ru(acac)2(CO)2*": "Ru to 1 Ru; C to 1 Ru (×3); H to 1 Ru; C to 1 Al and 1 Ru; O to 1 Al (×2); C to 1 Al and 2 Ru; O to 1 Al and 1 Ru", "H*": "H to 2 Ru", "Ru(acac)(CO)2*": "Ru to 1 Al and 2 Ru; C to 1 Ru (×4); O to 1 Ru", "Hacac*": "C to 1 Ru (×3); O to 2 Al and 1 Ru; O to 1 Al"}, "along_the_path": {"before": {"eV_against_the_top_on_the_structures_mesh": -0.64, "parting_Ru1–O15_Å": 2.26, "forming_O7–H34_Å": 0.99, "bonded": "Ru to 1 Ru; C to 1 Ru (×3); O to 1 Al; C to 1 Al and 2 Ru; O to 1 Al and 1 Ru"}, "top": {"eV_against_the_top_on_the_structures_mesh": 0.0, "parting_Ru1–O15_Å": 2.41, "forming_O7–H34_Å": 0.98, "bonded": "Ru to 1 Al and 1 Ru; C to 1 Ru (×3); O to 1 Ru; O to 1 Al (×2); C to 1 Al and 2 Ru"}, "after": {"eV_against_the_top_on_the_structures_mesh": -1.61, "parting_Ru1–O15_Å": 4.06, "forming_O7–H34_Å": 0.98, "bonded": "Ru to 1 Al and 2 Ru; C to 1 Ru (×4); O to 1 Ru (×2); O to 1 Al"}}, "at_the_top": {"bonds_to_the_slab_Å": {"Ru1–Ru(s)": [2.78], "Ru1–Al(s)": [3.01], "C6–Ru(s)": [2.17], "O7–Ru(s)": [2.24], "C8–Ru(s)": [2.19], "C10–Ru(s)": [2.36], "O15–Al(s)": [1.84], "C32–Ru(s)": [1.96, 2.12], "C32–Al(s)": [2.38], "O33–Al(s)": [1.94]}, "own_bonds_Å": {"C2–C6": 1.52, "C6–O7": 1.43, "C6–C8": 1.48, "C8–C10": 1.43, "C10–C11": 1.51, "C10–O15": 1.4, "C16–C20": 1.51, "Ru1–O21": 2.11, "C20–O21": 1.28, "C20–C22": 1.4, "C22–C24": 1.41, "C24–C25": 1.51, "Ru1–O29": 2.1, "C24–O29": 1.28, "Ru1–C30": 1.83, "C30–O31": 1.16, "Ru1–C32": 2.05, "C32–O33": 1.31}, "bader_charge_e": -1.84, "bader_charges_e": {"Ru1": 0.91, "C2": 0.01, "C6": 0.29, "O7": -1.02, "C8": -0.11, "C10": 0.39, "C11": 0.03, "O15": -1.26, "C16": 0.02, "C20": 0.75, "O21": -1.09, "C22": -0.06, "C24": 0.76, "C25": 0.01, "O29": -1.08, "C30": 0.9, "O31": -1.12, "C32": 0.21, "O33": -1.22}, "work_function_eV": {"clean": 4.91, "with_it": 4.12}, "d_band_centre_of_the_bonded_atoms_when_clean_eV": -0.83, "moment_of_the_cell_μB": 0.43, "largest_move_of_a_slab_atom_Å": 0.27, "wavenumbers_cm-1": "61i 35 48 54 57 66 80 92 93 102 105 108 124 137 142 166 179 199 203 210 215 223 243 249 259 280 296 303 312 352 361 375 399 411 415 422 444 478 483 493 536 539 561 563 618 628 649 659 726 773 788 821 924 925 930 996 1000 1007 1007 1010 1012 1015 1040 1078 1149 1180 1184 1247 1252 1256 1341 1345 1351 1353 1379 1402 1413 1414 1419 1421 1425 1426 1438 1442 1508 1536 1933 2905 2906 2940 2952 2953 2974 2999 3001 3007 3014 3023 3048 3050 3110 3468"}}, "notes": ["Ru(acac)2(CO)2* is taken as it lands from the gas, with no full bond from its Ru to the slab. A form with one may be much lower, and may be the one in which it lands on another face.", "Whatever has over nine atoms other than H is in a wider cell than the rest. Each energy is taken against its own cell's clean slab."], "doubts": ["Some of these results are doubtful; see the notes after them."], "notes_on_the_results": {"doubts": ["The top has a moment, but r²SCAN+rVV10 would make the whole slab a magnet. So that method ran without spin, and its energy includes rev-vdW-DF2's change with spin, of -0.01 eV."]}, "run_times": ["a search for a fragment's poses with the learned potential PET-MAD (145 atoms): 2,619 s on 16 vCPUs (Intel Xeon).", "a search for a step's saddles with the learned potential PET-MAD (146 atoms): 7,422 s on 16 vCPUs (AMD EPYC).", "rev-vdW-DF2 search for a saddle and its ends in our DFT code, with the learned potential PET-MAD choosing the steps (146 atoms): 6,014 s on 16 vCPUs (Intel Xeon).", "rev-vdW-DF2 relaxation of a slab in our DFT code (112 atoms): 59 s on 16 vCPUs (Intel Xeon).", "rev-vdW-DF2 single point on a slab in our DFT code, with a search for lower electronic states, 3 runs (112 to 146 atoms): 66 to 574 s each on 16 vCPUs (AMD EPYC, Intel Xeon).", "r²SCAN+rVV10 single point on a slab in our DFT code, with a search for lower electronic states, 2 runs (112 to 146 atoms): 235 to 670 s each on 16 vCPUs (AMD EPYC, Intel Xeon).", "optB88-vdW single point on a slab in our DFT code, with a search for lower electronic states (112 atoms): 145 s on 16 vCPUs (Intel Xeon).", "RPBE single point on a slab in our DFT code, with a search for lower electronic states (112 atoms): 84 s on 16 vCPUs (Intel Xeon).", "searches for saddles and their ends with a learned potential, and not DFT (146 atoms): 28 s on one shared H100.", "rev-vdW-DF2 single point on a slab in our DFT code, with a search for lower electronic states (146 atoms): 496 s on 32 vCPUs (Intel Xeon).", "optB88-vdW single point on a slab in our DFT code, with a search for lower electronic states (146 atoms): 393 s on 32 vCPUs (AMD EPYC).", "RPBE single point on a slab in our DFT code, with a search for lower electronic states (146 atoms): 344 s on 32 vCPUs (Intel Xeon).", "rev-vdW-DF2 force constants of an adsorbate by finite differences in our DFT code, 6 runs (146 atoms): 1,919 to 7,131 s each on 16 vCPUs (AMD EPYC, Intel Xeon)."]}